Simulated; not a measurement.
{"formula": "C10H6Cl6N2Zn", "space_group": "P-4b2", "property": "effective masses", "method": {"name": "r²SCAN+rVV10 without spin–orbit coupling or phonons, as the bare bands' conductivity masses, averaged over each edge's carriers at 300 K", "program": "The DFT code and BoltzTraP2 26.3.1", "known_error": "In our tests against HSE06 with spin–orbit coupling, r²SCAN's mean masses were 8% off for the electrons of 12 semiconductors and 13% off for the holes of nine, which were mostly too light."}, "notes": ["A carrier's mass is the harmonic mean over directions.", "The distance to the next band is the least at one k-point, among the states within 0.1 eV of the edge.", "Spin–orbit coupling splits a degenerate valence top, and can make the holes' density-of-states mass lighter.", "Values are capped at 50 mₑ. A heavier mass is only rough, and the interpolation's noise can make it far too light.", "The remaining notes are on the crystal's structure and ground state.", "The gap in r²SCAN+rVV10 is typically 20 to 30% too narrow, by our tests."], "values": {"electron_mass_mₑ": 2.5, "electron_masses_by_direction_mₑ": {"in the ab plane": 3.2, "along c": 1.7}, "electron_density_of_states_mass_mₑ": 2.3, "effective_density_of_conduction_states_at_300_K_per_cm3": 8.9e+19, "conduction_bottom_at": "Z", "distance_to_the_next_conduction_band_eV": 0.0, "hole_mass_mₑ": 2.8, "hole_masses_by_direction_mₑ": {"in the ab plane": "over 50", "along c": 0.94}, "hole_density_of_states_mass_mₑ": 6.7, "effective_density_of_valence_states_at_300_K_per_cm3": 4.3e+20, "valence_top_at": "M", "distance_to_the_next_valence_band_eV": 0.0}, "structure": {"cell": {"a": 13.631, "c": 3.608}, "sites": [["Zn", "2c", 0, 0.5, 0], ["C", "4g", 0.2429, 0.7429, 0], ["C", "8i", 0.0908, 0.2957, 0.1033], ["C", "8i", 0.1618, 0.2228, 0.1107], ["N", "4g", 0.3873, 0.8873, 0], ["H", "4g", 0.1868, 0.6868, 0], ["H", "8i", 0.0159, 0.2812, 0.1857], ["Cl", "4h", 0.0876, 0.5876, 0.5], ["Cl", "8i", 0.1067, 0.8694, 0.7393]], "relaxed_in": "r²SCAN+rVV10", "starting_structure": "a measured one from the Crystallography Open Database"}, "ground_state": {"method": "r²SCAN+rVV10", "program": "dft", "energy_above_hull_meV_per_atom": 228, "magnetic_order": "none"}, "notes_on_the_results": {"notes": ["Holes, whose edge lies at M: 110 mₑ in the ab plane and 0.94 along c, with a harmonic mean of 2.76. Their density-of-states mass, with all bands and valleys, is 6.69 mₑ. Two bands meet at the edge."]}, "run_times": {"this_property": ["r²SCAN+rVV10 single point with band energies, 6 runs (50 atoms, 16 k-points): from 16 s (bands at 1 k-point) to 2.0 min (bands at 320 k-points) on 16 vCPUs (AMD EPYC), summing to 7.1 min.", "BoltzTraP2, band interpolation and Boltzmann transport (50 atoms, 12 bands, 210 irreducible k-points): 3 s on 4 vCPUs (AMD EPYC).", "Together these used 1.9 vCPU-hours."]}}